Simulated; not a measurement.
{"molecule": "SiO(OH)2", "what": "The cross section and rate for the ionisation of dihydroxooxosilicon by electrons, with its polarisability, in the gas", "formula": "H2O3Si", "ligands": {"OH": "hydroxo"}, "about": "Each species is calculated as one molecule in vacuum, in its lowest form found. Molecules are chosen to fill series, and some have never been made.", "series": ["The ions of MO(OH)2, in the gas", "The ions of Si(O)X2, in the gas", "The ions of SiO(OH)ₙ, in the gas"], "method": {"structure": "The lowest form found of the neutral, a singlet, from starts that the learned potential OrbMol-v2 proposed. It was relaxed in ωB97X-D3(BJ), in PySCF.", "cross_section": "The binary-encounter-Bethe (BEB) model of Kim and Rudd (Phys. Rev. A 50, 3954), a formula with no fitted constant, on the binding and kinetic energies of Hartree–Fock orbitals from PySCF 2.15.1. Those are in def2-TZVP. The level with the largest share (100%) of the orbital that ωB97X-D3(BJ)'s ion lacks is moved to ωB97M-V's vertical ionisation energy, as is any that lies above that, and the others keep Hartree–Fock's energies, which are often too deep. The rates depend strongly on those levels, so they're rougher than the peak. It's the total over all the ions that a collision gives, but leaves out excitation followed by autoionisation. Orbitals of like energies are listed together. Atoms beyond Ne have that basis uncontracted, and SBKJC core potentials, after Huo and Kim (Chem. Phys. Lett. 319, 576). Ionisation from those cores is left out.", "on_G₀W₀'s_levels": "The same sum, on ωB97X-D3(BJ)'s orbitals in that basis, with their binding energies from PySCF's G₀W₀ (density-fitted, by analytic continuation), and with no level moved. Each estimates a band of the photoelectron spectrum, without spin–orbit coupling, though beyond about 20 eV a real band often breaks up into satellites. Levels that DFT puts deeper than 40 eV only keep DFT's energies, and are marked so. A level's make-up is Löwdin's, in the free atoms' orbitals.", "dipole_and_polarisability": "ωB97M-V without its VV10 term, in PySCF, with all electrons in x2c-TZVPPall and diffuse functions. The polarisability is the electronic part alone, from the dipole in small static fields."}, "checks_against_measurements": ["On 13 measured peak cross sections of main-group molecules (etchants, CO2 and halides of Si, Ga, Ge and Sn), BEB on Hartree–Fock's levels is off by a mean of 1.54 Å² (20.6%), and it misses the limits that were set beforehand (20% in values, 50% in their differences, and 85% of those with the right sign). Its mean signed error is -9.8%, and its largest is 3.71 Å². Its differences between related molecules are 38% off, and 10 of the 11 that are clearly not zero have the right sign. On those 13, BEB on G₀W₀'s levels is off by 22.7%, and misses the limits too. On 7 more (alcohols, oxides of nitrogen and C2H2), which are too few to judge, the two are off by 12.5% and 20.6%, or 16.1% and 19.5% with a rough value for SiMe4.", "The rates, and the cross sections away from the peak, aren't checked.", "On 240 measured photoelectron bands up to 20 eV, of 50 small closed-shell molecules with no metal (matched in order), G₀W₀ is off by a mean of 0.24 eV (1.6%) and at most 1.0 eV, which passes the limit of 3% that was set beforehand. On 58 measured first bands of closed shells, many with heavy atoms, G₀W₀ is off by a mean of 0.15 eV (1.3%) and at most 0.5 eV, which passes the limit of 3% that was set beforehand. Radicals' aren't checked.", "On 16 measured polarisabilities (of hydrides, halides, three metallocenes and OsO4), ωB97M-V is off by a mean of 0.31 Å³ (3.6%), which passes the limit of 6% that was set beforehand, as do its trends. It had no case like this one, so this counts as unchecked."], "vertical_ionisation_energy_eV": {"ωB97M-V": 11.0, "PBE0-D3(BJ)": 10.9, "r²SCAN-D4": 10.84, "B2GP-PLYP-D3(BJ)": 11.09, "CCSD(T)": 11.13}, "Hartree–Fock_orbitals_[binding_eV,kinetic_eV,electrons]": [[12.4, 54.5, 4, "moved to the ionisation energy"], [14.3, 60.7, 2], [15.2, 60.0, 2], [16.4, 51.8, 2], [16.8, 57.7, 2], [17.5, 55.4, 2], [19.5, 55.4, 2], [22.1, 45.3, 2], [33.8, 72.6, 2], [38.0, 71.0, 4], [559.9, 794.4, 6]], "BEB_cross_section_Å²": {"12 eV": 0.148, "15 eV": 0.634, "20 eV": 1.88, "30 eV": 4.18, "50 eV": 6.42, "70 eV": 7.2, "100 eV": 7.37, "200 eV": 6.29, "500 eV": 3.91, "1000 eV": 2.42}, "its_peak": {"eV": 92, "Å²": 7.38}, "BEB_rate_coefficient_for_Maxwellian_electrons_m³_per_s": {"kT = 2 eV": {"value": 9.7e-17, "with_the_methods'_highest_and_lowest_ionisation_energies": [9.1e-17, 1.1e-16]}, "kT = 3 eV": {"value": 9.2e-16, "with_the_methods'_highest_and_lowest_ionisation_energies": [8.8e-16, 9.8e-16]}, "kT = 5 eV": {"value": 6.9e-15, "with_the_methods'_highest_and_lowest_ionisation_energies": [6.7e-15, 7.2e-15]}, "kT = 10 eV": {"value": 4.1e-14, "with_the_methods'_highest_and_lowest_ionisation_energies": [4.1e-14, 4.2e-14]}}, "on_G₀W₀'s_levels": {"G₀W₀_levels_[binding_eV,kinetic_eV,electrons,make-up]": [[11.2, 58.5, 2, "92% O 2p"], [11.5, 54.4, 2, "90% O 2p"], [12.8, 62.6, 2, "91% O 2p"], [13.8, 61.2, 2, "99% O 2p"], [15.0, 50.1, 2, "81% O 2p"], [15.2, 58.3, 2, "86% O 2p"], [15.9, 56.1, 2, "80% O 2p"], [18.4, 57.3, 2, "76% O 2p"], [20.8, 45.7, 2, "71% O 2p"], [28.6, 73.4, 2, "76% O 2s"], [33.0, 71.4, 4, "72% O 2s"], [523.3, 793.8, 6, "100% O 1s", "DFT's"]], "BEB_cross_section_Å²": {"12 eV": 0.0849, "15 eV": 0.659, "20 eV": 2.21, "30 eV": 4.7, "50 eV": 7.13, "70 eV": 7.93, "100 eV": 8.06, "200 eV": 6.83, "500 eV": 4.23, "1000 eV": 2.61}, "its_peak": {"eV": 90, "Å²": 8.09}, "BEB_rate_coefficient_for_Maxwellian_electrons_m³_per_s": {"kT = 2 eV": 9.6e-17, "kT = 3 eV": 9.9e-16, "kT = 5 eV": 7.7e-15, "kT = 10 eV": 4.6e-14}, "agreement": "Its first level, at 11.23 eV, is 2% above ωB97M-V's vertical ionisation energy. Its peak is 10% above that on Hartree–Fock's levels, and its rate at kT = 3 eV is 7% above theirs."}, "in_ωB97M-V": {"dipole_moment_D": 2.0, "mean_polarisability_Å³": 5.14}, "atoms_in_ωB97X-D3(BJ)_Å": "Si 0.000 0.000 0.000; O -0.837 -0.440 -1.180; O 0.775 1.404 0.196; H 0.686 2.024 -0.533; O 0.319 -0.827 1.350; H -0.076 -1.703 1.395", "run_times": ["ωB97X-D3(BJ) relaxations of a neutral species, with its vibrations, and its single points in four functionals and with spin–orbit coupling, and its ions at that structure, its Hartree–Fock orbitals and its dipole in small fields, in PySCF (6 atoms): 257 s on 4 vCPUs (AMD EPYC).", "ωB97X-D3(BJ) single points of a neutral and its cation, with the neutral's Hartree–Fock orbitals and G0W0 levels, in PySCF (6 atoms): 32 s on 4 vCPUs (AMD EPYC)."]}